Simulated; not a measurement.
{"material": "bilayer Sr₂CaCu₂Bi₂O₈", "family": "bilayers of layered halides, oxides and other crystals", "design": {"layer": "Sr2CaCu2Bi2O8"}, "method": "The DFT code. r²SCAN+rVV10 with PAW at 500 eV (700 eV for the lattice) and 0.1 eV of Gaussian smearing, on two layers in about 14 Å or more of vacuum. The lattice and atoms are relaxed, and again with the layers pressed up to 1.2 Å closer, and the lower minimum is kept. Then one layer is moved in steps of 0.1 to 0.25 Å, and the planes of atoms are nudged. Band gaps are found on a k-mesh, where any spin–orbit shift is r²SCAN's, and any shift to HSE06 is interpolated from a mesh that may be coarser.", "check_against_measurements": {"summary": "The gap was compared with those of 43 bulk crystals (Crystallography Open Database), 36 of them with halogens outermost. On the 40 that gave a value it was 0.02 Å too wide on average, and 0.11 Å off in a change between two of them, against 1.0 Å for predicting none. Only three had gaps under 2 Å, which came out about 0.16 Å too narrow, and without them the error is 0.09 Å against 0.46. All but one had at most 8 atoms in a layer's cell, as only half of the list does. The comparison leaves out hydroxides, which are unchecked, and five layers with pnictogens outermost that had been compared earlier, one of which was 1.1 Å wider than its bulk crystal. The stiffnesses were compared with 13 crystals' each, nearly all from a bulk crystal's elastic constants or vibrations, which needn't be a bilayer's. A change in the shear stiffness was off by a factor of 2.3, against 2.7 for predicting none, and one in the normal stiffness by a factor of 2.6, which is no better than predicting none. Without that same pnictogen the factors are 1.5 and 1.9. The work of separation is unchecked.", "properties": {"gap between the layers": {"bar": "met", "least_change_taken_as_resolved": "0.35 Å"}}, "failed": {"normal stiffness": "an error in a change of 0.96 in the logarithm, against a bar of 0.25 and 0.88 for predicting no change"}}, "no_result": "The stack is not at a minimum: its energy falls as some of its planes move.", "run_times": ["r²SCAN+rVV10 single points, 2 runs (15 atoms): 7 to 38 s each on 16 vCPUs (AMD EPYC).", "r²SCAN+rVV10 relaxation of the lattice in the DFT code, 2 runs (30 atoms): 333 to 404 s each on 16 vCPUs (AMD EPYC).", "r²SCAN+rVV10 relaxation, 3 runs (15 to 30 atoms): 71 to 156 s each on 16 vCPUs (AMD EPYC).", "r²SCAN+rVV10 single points, 28 runs (30 atoms): 73 to 1,087 s each on 16 vCPUs (AMD EPYC, Intel Xeon)."]}